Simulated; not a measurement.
{"formula": "AlN", "space_group": "P6_3mc", "property": "a dopant's or impurity's charge states, levels and formation energy", "of": {"defect": "Ba on Al's site"}, "series": ["Guests on Al's site in AlN (P6_3mc)", "Ba on Al's site in different crystals"], "results": {"r²SCAN": {"method": {"name": "r²SCAN supercell at one k-point, searched from several starting structures in PBEsol, corrected for its size, and set against HSE06's band edges, with the energies of the states that are stable or nearly so from a larger supercell of 156 atoms", "program": "VASP 6.6.1 for the supercells and the alignment of the band edges, and our DFT code for the host's permittivities, gap in HSE06 and competing phases, with our own scripts for the search, the relaxations and the size correction", "known_error": "As it's run here, 23 levels of single acceptors were 0.20 eV from measured ones on average, or 48% of their mean depth, and mostly too deep. It gave no value for 1 more, which may be the harder ones. The tests of the method as it's run here weren't blind: the calculation, and our rules for which values count, were refined after results on those cases had been seen, though nothing was fitted to them. With earlier builds and no larger supercell, a blind test missed our pass mark on 15 acceptors, whose depths were 0.20 eV from measured ones on average (75% of the mean depth), and mostly too large. Localised holes have come out as much as 0.8 eV too deep, which for Zn in Ga₂O₃ was 108% of the measured depth. Formation energies were checked only for 8 interstitial 3d metals in Si, and were 0.43 eV (16%) from measured ones on average, and mostly too low.", "formation_energies": "They are VASP's, all lowered by 0.04 eV, which is our DFT code's difference from it on single points at a charge of −1, each with its own elements. That is because VASP's PAW files here are lighter."}, "values": {"host_band_gap_in_HSE06_eV": 5.6, "stable_charges": [2, 1, 0, -1], "further_charges_may_be_stable": true, "transition_levels": [{"charges": "+2/+1", "above_valence_band_eV": 0.6, "below_conduction_band_eV": 4.99}, {"charges": "+1/0", "above_valence_band_eV": null, "below_conduction_band_eV": null}, {"charges": "0/-1", "rests_on": "the carrier's orbital in the distorted cell without it, which avoids self-interaction", "above_valence_band_eV": 1.86, "below_conduction_band_eV": 3.74, "kind": "hole localised at the defect"}], "formation_energy_with_fermi_level_at_valence_band_top_eV": {"+2": 4.2, "+1": 4.8, "0": 5.81, "-1": 7.67}, "formation_energy_with_fermi_level_in_mid_gap_eV": 4.87, "growth_for_these_energies": {"favours_the_defect": "most", "chemical_potentials_from_elements_at_0_K_eV": {"Ba": -0.48, "Al": -2.23}, "in_equilibrium_with": ["N₂ gas at 1000 K and 1 bar", "solid Ba₃Al₂N₄ from the Materials Project"]}, "unpaired_electrons": {"+2": 1, "+1": 2, "0": 1, "-1": 0}, "capture_of_a_carrier": {"charge_before": 0, "captures": "electron", "zero_phonon_line_eV": 3.74, "relaxation_energy_eV": 0.74, "mean_phonon_energy_meV": 70, "huang_rhys_factor": 10.6, "classical_barrier_to_nonradiative_capture_eV": 3.01, "emission_peak_if_radiative_eV": 2.99, "emission_width_at_300_K_eV": 0.58}}, "bader_charges": {"method": "Bader's partition of r²SCAN's density in our DFT code, on VASP's structures and spins, in units of e. They are usually much smaller than formal charges.", "by_the_cell's_charge": {"+3": {"guest": 1.44, "atom_that_it_replaces": 2.5, "nearest_neighbours": [{"element": "N", "count": 4, "mean_charge": -1.79, "in_the_perfect_crystal": -2.5}]}, "+2": {"guest": 1.41, "atom_that_it_replaces": 2.5, "nearest_neighbours": [{"element": "N", "count": 4, "mean_charge": -1.94, "in_the_perfect_crystal": -2.5}]}, "+1": {"guest": 1.36, "atom_that_it_replaces": 2.5, "nearest_neighbours": [{"element": "N", "count": 4, "mean_charge": -2.09, "in_the_perfect_crystal": -2.5}]}, "−1": {"guest": 1.26, "atom_that_it_replaces": 2.5, "nearest_neighbours": [{"element": "N", "count": 4, "mean_charge": -2.39, "in_the_perfect_crystal": -2.5}]}}}, "second_code": {"method": "Our DFT code repeated the stable states in r²SCAN as single points on VASP's structures and spins, with its own PAW files and its own energies of the elements. It then searched each for a lower electronic state, with the spin free and the atoms held. The structures, the band edges, any change in a larger supercell and any hydrogen-like estimate are taken from the first calculation, so those aren't checked. For a localised carrier only the closed shell at its structure was repeated, since its energy is taken from that.", "levels_above_valence_band": {"(+2/+1)": {"VASP_eV": 0.6, "dft_eV": 0.58, "difference_as_percent_of_the_gap": -0.4}, "(0/−1)": {"VASP_eV": 1.86, "dft_eV": 1.84, "difference_as_percent_of_the_gap": -0.4}}, "formation_energy_from_the_elements_in_mid_gap": {"VASP_eV": 6.66, "dft_eV": 6.62, "difference_as_percent": -0.7}, "search_by_charge": {"+3": "It found no state more than 0.05 eV lower.", "+2": "It found no state more than 0.05 eV lower.", "+1": "It found no state more than 0.05 eV lower.", "−1": "It found no state more than 0.05 eV lower."}}}, "HSE06": {"method": {"name": "HSE06 supercell at one k-point, with the atoms relaxed from where r²SCAN left them after a search in PBEsol, and corrected for its size, with r²SCAN's changes of energy in a larger supercell of 156 atoms", "program": "Our DFT code, after the semilocal runs in VASP 6.6.1, with our own scripts for the search, the relaxations and the size correction", "known_error": "As it's run here, 22 levels of single acceptors were 0.12 eV from measured ones on average, or 29% of their mean depth. It gave no value for 2 more, which may be the harder ones. The tests of the method as it's run here weren't blind: the calculation, and our rules for which values count, were refined after results on those cases had been seen, though nothing was fitted to them. It usually binds a localised hole less deeply than the study in r²SCAN does."}, "values": {"host_band_gap_eV": 5.6, "stable_charges": [2, 1, 0, -1], "further_charges_may_be_stable": true, "transition_levels": [{"charges": "+2/+1", "above_valence_band_eV": 0.48, "below_conduction_band_eV": 5.12}, {"charges": "+1/0", "above_valence_band_eV": 0.91, "below_conduction_band_eV": 4.68}, {"charges": "0/-1", "above_valence_band_eV": 1.53, "below_conduction_band_eV": 4.07}], "capture_of_a_carrier": {"charge_before": 0, "captures": "electron", "zero_phonon_line_eV": 4.07, "relaxation_energy_eV": 0.83, "mean_phonon_energy_meV": 73, "huang_rhys_factor": 11.3, "classical_barrier_to_nonradiative_capture_eV": 3.17, "emission_peak_if_radiative_eV": 3.24, "emission_width_at_300_K_eV": 0.61}}}, "DD-RSH-CAM": {"method": {"name": "DD-RSH-CAM supercell at one k-point, with the atoms relaxed from where r²SCAN left them after a search in PBEsol, and corrected for its size, with r²SCAN's changes of energy in a larger supercell of 156 atoms", "program": "Our DFT code, after the semilocal runs in VASP 6.6.1, with our own scripts for the search, the relaxations and the size correction", "known_error": "As it's run here, 20 levels of single acceptors were 0.53 eV from measured ones on average, or 122% of their mean depth, and mostly too deep. We count that as a miss. It gave no value for 4 more, which may be the harder ones. The tests of the method as it's run here weren't blind: the calculation, and our rules for which values count, were refined after results on those cases had been seen, though nothing was fitted to them. Localised holes have come out over 1 eV too deep, which for Li in MgO is over 150% of the measured depth."}, "values": {"host_band_gap_eV": 6.4, "stable_charges": [2, 1, 0, -1], "further_charges_may_be_stable": true, "transition_levels": [{"charges": "+2/+1", "above_valence_band_eV": 1.16, "below_conduction_band_eV": 5.24}, {"charges": "+1/0", "above_valence_band_eV": 1.59, "below_conduction_band_eV": 4.81}, {"charges": "0/-1", "above_valence_band_eV": 2.22, "below_conduction_band_eV": 4.17}], "capture_of_a_carrier": {"charge_before": 0, "captures": "electron", "zero_phonon_line_eV": 4.17, "relaxation_energy_eV": 0.86, "mean_phonon_energy_meV": 72, "huang_rhys_factor": 11.9, "classical_barrier_to_nonradiative_capture_eV": 3.2, "emission_peak_if_radiative_eV": 3.32, "emission_width_at_300_K_eV": 0.62}}}}, "agreement": "The functionals r²SCAN, HSE06 and DD-RSH-CAM agree that this defect can turn positive (a donor level) or negative (an acceptor level), and that it is stable at a charge of +2, +1, 0 and −1. A level counts here however deep it is, and needn't dope the crystal. Further charges may be stable in each. Of the levels that can be compared, (+2/+1) differs most: r²SCAN, HSE06 and DD-RSH-CAM put it 11%, 9% and 18% of the way up their gaps, and differ by 9% of the gap. Levels that aren't settled in r²SCAN are left out of this comparison, and may differ more. These results aren't independent: the hybrids start from r²SCAN's structures and spins, or from each other's, and try no other charge, and r²SCAN takes HSE06's band edges.", "formation_energy_from_the_elements_in_mid_gap": {"about": "The guest comes from its element at 0 K, and any atom that it replaces returns to its own, so no compound limits their chemical potentials. The Fermi level is in the middle of HSE06's gap, and each method has its own lowest charge there. The elements have r²SCAN's structures and magnetic orders in each method, but for weak moments and moves worth under 0.05 eV, and any change that r²SCAN found in a larger supercell is added in each. Unless it's noted otherwise, the r²SCAN and rev-vdW-DF2 values are VASP's, shifted by our DFT code's difference from it on single points in r²SCAN. The HSE06 value comes from the same code and supercells as its levels, with no dispersion forces. The rev-vdW-DF2 value comes from single points in VASP on r²SCAN's structures and spins, at each charge within 0.5 eV of the lowest in r²SCAN. HSE06's and rev-vdW-DF2's formation energies haven't been checked against measurements.", "r²SCAN": {"program": "VASP, shifted towards our DFT code", "charge": -1, "energy_eV": 6.62}, "HSE06": {"program": "our DFT code", "charge": -1, "energy_eV": 6.51, "by_charge_with_fermi_level_at_valence_band_top_eV": {"+2": 6.39, "+1": 6.87, "0": 7.78, "−1": 9.31}}, "rev-vdW-DF2": {"program": "VASP, shifted towards our DFT code", "charge": -1, "energy_eV": 6.3}, "agreement": {"on_the_sign": "they agree", "spread_eV": 0.32, "spread_as_percent_of_the_mean_size": 5}}, "explaining_quantities": {"about": "These are for the first supercell, and the charges that came out stable, except those whose energy is only an estimate. Each functional relaxes from the last one's structure, and stops once it's predicted to gain under 8 meV more (16 in r²SCAN, after its first step), so distances may be a few hundredths of an Å off its own minimum, or still the last one's. One k-point can split bonds that should be equal, by as much as 6% for a soft centre in a narrow gap, and so a splitting of that size doesn't show a real distortion. A guest's move off its site may be false too. Orbitals are Kohn–Sham ones at the supercell's one k-point, which misses the band edges, and count from that functional's own valence-band top with no correction for the cell's charge, so they aren't transition levels. The nearest atoms needn't all be bonded.", "host_band_edges_on_r²SCAN's_structure_with_the_mean_potentials_aligned": {"r²SCAN": {"valence_band_top_eV": 0.0, "conduction_band_bottom_eV": 4.91}, "HSE06": {"valence_band_top_eV": -0.65, "conduction_band_bottom_eV": 4.95}}, "host_static_permittivity_in_r²SCAN_principal_values": [7.8, 7.8, 9.2], "r²SCAN": {"moments_and_shares": "within VASP's atomic spheres", "nearest_atoms_of_the_replaced_atom_Å": {"N": [1.89, 1.89, 1.89, 1.9]}, "by_charge": {"+3": {"is_settled": false, "nearest_atoms_Å": {"N": [2.37, 2.38, 2.38, 2.4]}, "guest_off_its_site_Å": 0.03, "largest_move_of_a_host_atom_Å": 0.53, "the_cell's_moment_μB": 4, "moment_on_the_guest_μB": 0.19, "highest_filled_orbital": {"eV": -0.27, "percent_on_the_guest": 0}, "lowest_empty_orbital": {"eV": 0.77, "percent_on_the_guest": 7}}, "+2": {"nearest_atoms_Å": {"N": [2.33, 2.34, 2.4, 2.45]}, "guest_off_its_site_Å": 0.03, "largest_move_of_a_host_atom_Å": 0.52, "the_cell's_moment_μB": 1, "moment_on_the_guest_μB": 0.07, "highest_filled_orbital": {"eV": 0.46, "percent_on_the_guest": 10}, "lowest_empty_orbital": {"eV": 0.83, "percent_on_the_guest": 14}}, "+1": {"nearest_atoms_Å": {"N": [2.33, 2.35, 2.38, 2.4]}, "guest_off_its_site_Å": 0.15, "largest_move_of_a_host_atom_Å": 0.55, "the_cell's_moment_μB": 2, "moment_on_the_guest_μB": 0.12, "highest_filled_orbital": {"eV": 0.54, "percent_on_the_guest": 10}, "lowest_empty_orbital": {"eV": 0.94, "percent_on_the_guest": 11}}, "0": {"nearest_atoms_Å": {"N": [2.34, 2.38, 2.39, 2.47]}, "guest_off_its_site_Å": 0.18, "largest_move_of_a_host_atom_Å": 0.63, "percent_of_the_trapped_carrier_on_the_guest": 14}, "-1": {"nearest_atoms_Å": {"N": [2.4, 2.4, 2.41, 2.48]}, "guest_off_its_site_Å": 0.14, "largest_move_of_a_host_atom_Å": 0.72, "the_cell's_moment_μB": 0, "highest_filled_orbital": {"eV": 0.76, "percent_on_the_guest": 11}, "lowest_empty_orbital": {"eV": 5.67, "percent_on_the_guest": 5}}}}, "HSE06": {"moments_and_shares": "Hirshfeld's and Voronoi's, in our DFT code", "nearest_atoms_of_the_replaced_atom_Å": {"N": [1.89, 1.89, 1.89, 1.9]}, "by_charge": {"+3": {"is_settled": false, "nearest_atoms_Å": {"N": [2.36, 2.36, 2.37, 2.4]}, "guest_off_its_site_Å": 0.02, "largest_move_of_a_host_atom_Å": 0.51, "the_cell's_moment_μB": 4, "moment_on_the_guest_μB": 0.4, "highest_filled_orbital": {"eV": -0.29, "percent_on_the_guest": 0}, "lowest_empty_orbital": {"eV": 1.67, "percent_on_the_guest": 6}}, "+2": {"nearest_atoms_Å": {"N": [2.34, 2.35, 2.36, 2.4]}, "guest_off_its_site_Å": 0.15, "largest_move_of_a_host_atom_Å": 0.53, "the_cell's_moment_μB": 1, "moment_on_the_guest_μB": 0.12, "highest_filled_orbital": {"eV": 0.28, "percent_on_the_guest": 9}, "lowest_empty_orbital": {"eV": 1.83, "percent_on_the_guest": 9}}, "+1": {"nearest_atoms_Å": {"N": [2.34, 2.36, 2.38, 2.39]}, "guest_off_its_site_Å": 0.16, "largest_move_of_a_host_atom_Å": 0.57, "the_cell's_moment_μB": 2, "moment_on_the_guest_μB": 0.2, "highest_filled_orbital": {"eV": 0.49, "percent_on_the_guest": 7}, "lowest_empty_orbital": {"eV": 1.84, "percent_on_the_guest": 9}}, "0": {"nearest_atoms_Å": {"N": [2.36, 2.36, 2.37, 2.46]}, "guest_off_its_site_Å": 0.16, "largest_move_of_a_host_atom_Å": 0.62, "the_cell's_moment_μB": 1, "moment_on_the_guest_μB": 0.11, "highest_filled_orbital": {"eV": 0.55, "percent_on_the_guest": 9}, "lowest_empty_orbital": {"eV": 2.19, "percent_on_the_guest": 11}}, "-1": {"nearest_atoms_Å": {"N": [2.39, 2.39, 2.39, 2.47]}, "guest_off_its_site_Å": 0.13, "largest_move_of_a_host_atom_Å": 0.71, "the_cell's_moment_μB": 0, "highest_filled_orbital": {"eV": 0.69, "percent_on_the_guest": 9}, "lowest_empty_orbital": {"eV": 6.38, "percent_on_the_guest": 4}}}}, "DD-RSH-CAM": {"moments_and_shares": "Hirshfeld's and Voronoi's, in our DFT code", "nearest_atoms_of_the_replaced_atom_Å": {"N": [1.89, 1.89, 1.89, 1.9]}, "by_charge": {"+3": {"is_settled": false, "nearest_atoms_Å": {"N": [2.36, 2.37, 2.37, 2.39]}, "guest_off_its_site_Å": 0.02, "largest_move_of_a_host_atom_Å": 0.5, "the_cell's_moment_μB": 4, "moment_on_the_guest_μB": 0.4, "highest_filled_orbital": {"eV": -0.32, "percent_on_the_guest": 0}, "lowest_empty_orbital": {"eV": 2.98, "percent_on_the_guest": 6}}, "+2": {"nearest_atoms_Å": {"N": [2.35, 2.36, 2.36, 2.4]}, "guest_off_its_site_Å": 0.14, "largest_move_of_a_host_atom_Å": 0.53, "the_cell's_moment_μB": 1, "moment_on_the_guest_μB": 0.12, "highest_filled_orbital": {"eV": 0.32, "percent_on_the_guest": 9}, "lowest_empty_orbital": {"eV": 3.14, "percent_on_the_guest": 10}}, "+1": {"nearest_atoms_Å": {"N": [2.35, 2.37, 2.38, 2.38]}, "guest_off_its_site_Å": 0.16, "largest_move_of_a_host_atom_Å": 0.57, "the_cell's_moment_μB": 2, "moment_on_the_guest_μB": 0.2, "highest_filled_orbital": {"eV": 0.49, "percent_on_the_guest": 7}, "lowest_empty_orbital": {"eV": 3.2, "percent_on_the_guest": 9}}, "0": {"nearest_atoms_Å": {"N": [2.35, 2.38, 2.39, 2.47]}, "guest_off_its_site_Å": 0.17, "largest_move_of_a_host_atom_Å": 0.62, "the_cell's_moment_μB": 1, "moment_on_the_guest_μB": 0.11, "highest_filled_orbital": {"eV": 0.54, "percent_on_the_guest": 8}, "lowest_empty_orbital": {"eV": 3.53, "percent_on_the_guest": 12}}, "-1": {"nearest_atoms_Å": {"N": [2.39, 2.39, 2.4, 2.48]}, "guest_off_its_site_Å": 0.13, "largest_move_of_a_host_atom_Å": 0.71, "the_cell's_moment_μB": 0, "highest_filled_orbital": {"eV": 0.68, "percent_on_the_guest": 9}, "lowest_empty_orbital": {"eV": 7.29, "percent_on_the_guest": 3}}}}}, "structure": {"host": {"relaxed_in": "r²SCAN", "relaxed_by": "our DFT code", "cell": {"a": 3.107, "c": 4.979}, "sites": [["Al", "2b", "1/3", "2/3", 0], ["N", "2b", "1/3", "2/3", 0.3816]], "starting_structure": "a measured one from the Crystallography Open Database"}, "defect_in_r²SCAN": {"supercell_vectors_Å": [[7.768, 2.691, -4.979], [-1.554, 8.072, -4.979], [7.768, 2.691, 4.979]], "the_16_nearest_atoms_from_the_guest_by_charge_Å": {"+3, not settled": [["N", 1.94, -1.12, -0.78], ["N", -1.96, -1.1, -0.77], ["N", -0.02, 2.25, -0.77], ["N", -0.01, 0.01, 2.4], ["N", -0.02, 0.01, -2.99], ["Al", 1.64, -0.94, 2.62], ["Al", -1.66, -0.93, 2.61], ["Al", 1.62, 2.8, 0.0], ["Al", -1.62, -2.8, 0.0], ["Al", -0.02, 1.91, 2.61], ["Al", 3.24, 0.02, 0.0], ["Al", 1.6, -2.82, 0.0], ["Al", 1.61, -0.93, -2.67], ["Al", -1.64, -0.92, -2.66], ["Al", -0.03, 1.88, -2.66], ["Al", -1.66, 2.81, 0.01]], "+2": [["N", 0.01, 2.22, -0.71], ["N", -1.92, -1.13, -0.71], ["N", 1.98, -1.14, -0.73], ["N", 0.01, 0.0, 2.45], ["N", 0.0, 0.0, -2.93], ["Al", 0.0, 1.89, -2.56], ["Al", -1.63, -0.94, -2.56], ["Al", -1.6, 2.79, 0.03], ["Al", -3.22, -0.01, 0.03], ["Al", 1.61, 2.79, 0.03], ["Al", 1.63, -0.94, -2.61], ["Al", -1.61, -2.79, 0.03], ["Al", 0.0, 1.89, 2.64], ["Al", -1.64, -0.95, 2.64], ["Al", 3.26, 0.0, 0.04], ["Al", 1.63, -2.83, 0.04]], "+1": [["N", -1.86, -1.14, -0.82], ["N", 0.15, 2.2, -0.79], ["N", 1.99, -1.05, -0.77], ["N", 0.15, 0.02, 2.4], ["N", 0.12, 0.02, -3.04], ["Al", -3.12, 0.02, -0.04], ["Al", -1.5, -0.92, 2.59], ["Al", -1.47, -2.79, -0.05], ["Al", -1.43, 2.81, -0.07], ["Al", 0.14, 1.91, 2.57], ["Al", -1.49, -0.92, -2.69], ["Al", 0.14, 1.9, -2.6], ["Al", 1.77, -2.72, -0.07], ["Al", 1.76, -0.91, -2.58], ["Al", 1.78, -0.93, 2.57], ["Al", 1.71, 2.79, -0.07]], "0": [["N", -1.88, -1.08, -0.87], ["N", 0.15, 2.24, -0.8], ["N", 2.03, -0.99, -0.8], ["N", 0.16, 0.08, 2.47], ["Al", -1.46, -2.72, -0.05], ["Al", -1.45, -0.83, 2.6], ["N", 0.14, 0.08, -3.11], ["Al", -3.11, 0.08, -0.05], ["Al", -1.4, 2.87, -0.08], ["Al", 1.79, -2.65, -0.08], ["Al", 0.15, 1.93, 2.57], ["Al", -1.47, -0.84, -2.74], ["Al", 1.75, -0.84, 2.57], ["Al", 0.15, 1.94, -2.61], ["Al", 1.76, -0.84, -2.62], ["Al", 1.7, 2.83, -0.08]], "-1": [["N", -1.94, -1.09, -0.91], ["N", -0.02, 2.22, -0.91], ["N", 1.93, -1.11, -0.91], ["N", -0.01, 0.0, 2.48], ["Al", 1.6, -0.92, 2.53], ["Al", -1.61, -0.91, 2.52], ["Al", -0.02, 1.86, 2.52], ["Al", -1.63, -2.72, -0.16], ["Al", 1.54, 2.77, -0.16], ["Al", 1.63, -2.74, -0.16], ["Al", 3.19, -0.04, -0.16], ["N", -0.01, 0.01, -3.2], ["Al", -3.2, -0.03, -0.16], ["Al", -1.57, 2.79, -0.16], ["Al", -1.62, -0.91, -2.7], ["Al", -0.02, 1.86, -2.7]]}}}, "notes": {"on all the methods": ["Charges from +3 to −1 were calculated, in a supercell of 64 atoms whose images lie 9.6 Å apart. There, at one mean-value k-point, away from Γ, VASP relaxed 63 defect structures with PBEsol, and then, with r²SCAN, the best at each charge that the defect held. A relaxation stops, often at its first step in the second functional, once it is predicted to gain under 4 meV more in the first or 8 meV in the second (16 after its first step), and that gain is counted. One that runs out of steps may have up to 50 meV left. The size correction (after Kumagai and Oba) uses a static permittivity of 7.8 to 9.2 by axis. Of the structures in PBEsol, 36 began from random distortions, at charges of +3, +2, +1, 0 and −1. Where PBEsol left other forms near the best there, the lowest few were relaxed in r²SCAN too. That stage found no clearly lower state that is counted. Afterwards the best structure was relaxed again in r²SCAN with another net moment: 2 μB at +1. Such starting structures were picked by the spins that a hybrid or a second code had found in a first pass, by close d orbitals, or by the next charge's new spin. That gave a lower state, in the first supercell by 0.24 eV at +1 (from 0 to 2 μB).", "Only the nearest neighbours are listed, so longer bonds may be left out.", "Every value leaves out spin–orbit coupling, which in r²SCAN hardly changes the host's gap.", "The host was relaxed with its symmetry kept. On a coarser k-mesh that both codes took, VASP's gap with the supercell's PAW files differs from our DFT code's in HSE06 by −0.013 eV (−0.2%), and in DD-RSH-CAM by −0.056 eV (−0.9%). The conduction-band bottom is set by our DFT code's gap, so depths below it from VASP's cells would change by as much against VASP's own.", "DD-RSH-CAM's share of exact exchange comes from the electronic permittivity in r²SCAN, and wasn't made self-consistent. Fitted to the screening in the random-phase approximation on r²SCAN's bands, its inverse range is 1.43 Å⁻¹.", "The search can still miss a lower structure. In 91 settled defects of a random sample, twelve further random starting structures at each charge that they held lowered the least energy at some Fermi level by over 0.1 eV in 11, in r²SCAN's first supercell. The median of those falls was 0.4 eV (17% of the gap), and the largest 1.9 eV. Counting unstable charges too, 27 of 424 states fell by over 0.1 eV. This record's values include no such further random structures.", "To scale any error here, 0.1 eV is 1.8% of this crystal's gap in HSE06. The tests and other runs of ours that the methods' notes cite mostly used earlier builds of the programs."], "on r²SCAN": ["Aligned by the mean electrostatic potential, HSE06's valence-band top lies 0.65 eV below r²SCAN's, and its conduction-band bottom 0.04 eV above r²SCAN's, whose gap is 4.91 eV with the supercell's settings. Unless it is said below, a deep level stays put while those edges move, so its depth changes by that edge's shift.", "With r²SCAN, VASP also relaxed the states that are stable or nearly so in a larger supercell, of 156 atoms whose images lie 12.3 Å apart, and corrected them likewise. That changed their energies by −0.11 eV at +3, −0.03 eV at +2, −0.07 eV at +1, −0.06 eV at 0, −0.06 eV at 0 with the hole trapped and −0.09 eV at −1. The results include those changes, while the structures and the relaxation that follows a capture are the first cell's. Any other charge takes the change of the nearest one that was repeated without a trapped carrier. Counting from the valence-band top, the first cell alone gave (+3/+2) at 0.19 eV; (+2/+1) at 0.64 eV; (+1/0) unsettled at 1.00 eV; (0/−1) at 1.88 eV. Not all of that is settled.", "The level (+1/0) isn't settled, since if the localised hole comes out too deep, it comes out too near the valence band. The crossing (+1/−1) doesn't depend on that, and lies 1.44 eV above the valence-band top. At the level (0/−1) the hole is localised on a single N (one with 3 Al and 1 Ba neighbours). Its energy is taken from the orbital that it empties, in the distorted cell with that orbital filled, since r²SCAN would spread it out, and moves with the valence-band top from r²SCAN to HSE06.", "At a charge of −1, it has 4 N at 2.40 to 2.48 Å, where Al had 4 N at 1.89 Å, and one N atom has moved 0.7 Å away from the defect's site. At a charge of +1, with two unpaired electrons and 61% of the atoms' spin on two N, it has 4 N at 2.33 to 2.40 Å, where Al had 4 N at 1.89 Å. At a charge of +2, with one unpaired electron and 74% of the atoms' spin on four N, it has 4 N at 2.33 to 2.45 Å, where Al had 4 N at 1.89 Å. At a charge of +3, with four unpaired electrons and 69% of the atoms' spin on four N, it has 4 N at 2.37 to 2.40 Å, where Al had 4 N at 1.89 Å. At a charge of 0 the defect has the localised hole. 63% of its orbital is on one N, with 14% on one Ba nearby. The N's 3 bonds to Al, of 1.82 Å, lengthen by between 0.07 and 0.10 Å, and its bond to Ba, of 2.40 Å, shortens by 0.06 Å.", "At a charge of 0 the defect can capture an electron from the conduction-band bottom, which frees 3.74 eV. The atoms then move, by 2.4 amu^½ Å in mass-weighted distance, and give 0.74 eV to phonons, so the emission peaks at 2.99 eV. Of that relaxation, 0.27 eV is the correction for the cell's size, mostly for the ions' polarisation beyond it. The motion and its forces are only those within the cell. By the forces that set off that motion, the phonons' mean energy is 70 meV, and so the Huang–Rhys factor is 11. That makes the band 0.54 eV wide at half its height in the cold, and 0.58 eV at 300 K. The two states' parabolas cross 3.0 eV up, which is the classical barrier to capture without light. Any error in HSE06's gap passes into these energies. Stiff modes rule the phonons' mean energy, so the Huang–Rhys factor is a lower bound. In our tests of an earlier version of this method in GaN, emission peaks were 0.15 to 0.9 eV too low, or 4 to 26% of its gap.", "At a charge of +3 the last hole lies on the host, is repelled by the defect, and is bound by less than the valence-band top moves from r²SCAN to HSE06, so that charge isn't counted. Whether a charge more positive than +2 is stable isn't known, since that turns on an energy that this method can't give.", "These numbers aren't settled, and are only for information. With the Fermi level at the valence-band top, the formation energy came out at 3.92 eV at a charge of +3. Counted from the valence-band top, the runs put the level (+3/+2) at 0.28 eV and the level (+1/0) at 1.01 eV.", "N₂ is taken as no richer than at 1000 K and 1 bar, and all else is at 0 K.", "The supercell's shape and volume were held, and the strain around this Ba reaches its images, so the formation energies may be too high or too low.", "The level (+2/+1) lies inside r²SCAN's own valence band, and would leave the gap if it moved with that edge to HSE06's. HSE06 often makes so wide a gap too narrow, by a few tenths of an eV or, in the widest, by over 2 eV, so levels may lie further from one edge or both than is given, and one just inside the true gap may be missed. The edges' error also passes into the formation energies of charged states, and of those with a shallow or localised carrier.", "The chemical potentials rest on energies at 0 K in r²SCAN, by our DFT code, of the elements, the host and any competing phases, each relaxed within its symmetry and searched for lower magnetic states in small cells. Those phases were picked from lists of known and predicted crystals by earlier calculations and learned potentials' estimates, so one may have been missed. Unmeasured cells that seem to be only the host with a little of the guest weren't counted."], "on HSE06": ["Our DFT code then relaxed the perfect cell and seven of the defect's structures in HSE06, on the same lattice. The perfect cell's atoms hardly moved. The valence-band top and the gap of 5.60 eV are HSE06's by our DFT code for the crystal's own cell, whose atoms were relaxed likewise, but on a k-mesh and with its symmetry kept. That hardly changed the gap.", "A charge of +3 isn't counted, since in r²SCAN the last carrier at +3 lies on the host, and is repelled by the defect.", "At each structure's end our DFT code searched for a lower electronic state, with the net spin free. The atoms were held in that search, so it can miss a state that is lower only once they have moved. For the states that count it found none more than 0.03 eV lower.", "With r²SCAN, VASP also relaxed the states that are stable or nearly so in a larger supercell, of 156 atoms whose images lie 12.3 Å apart, and corrected them likewise. That changed their energies by −0.11 eV at +3, −0.03 eV at +2, −0.07 eV at +1, −0.06 eV at 0 and −0.09 eV at −1. HSE06 wasn't run in that cell, and its energies at those charges are given the same changes. Any other charge takes the change of the nearest one that was repeated without a trapped carrier. Where its own hole is spread and not trapped, that state takes the change of the one without it.", "As the Fermi level rises through the gap, the defect's charge seems to go from +3 to +2, then +1, then 0, then −1. (+3/+2) isn't settled, and came out 0.04 eV above the valence-band top and 5.56 eV below the conduction-band bottom. (+2/+1) lies 0.48 eV above the valence-band top and 5.12 eV below the conduction-band bottom. (+1/0) lies 0.91 eV above the valence-band top and 4.68 eV below the conduction-band bottom. (0/−1) lies 1.53 eV above the valence-band top and 4.07 eV below the conduction-band bottom.", "Counting from the valence-band top, the study from r²SCAN's energies, in the same gap, has (+3/+2) at 0.27 eV; (+2/+1) at 0.60 eV; (+1/0) unsettled at 1.01 eV; (0/−1) at 1.86 eV. That study's energy at a charge of 0 isn't plain r²SCAN's, whose self-interaction tends to spread a carrier. The trapped hole's energy is taken from its orbital, as calculated in the same structure without that carrier. Not all of that study's levels are settled.", "At a charge of −1, it has 4 N at 2.39 to 2.47 Å, where Al had 4 N at 1.89 Å, and one N atom has moved 0.7 Å away from the defect's site. At a charge of 0, with one unpaired electron and 64% of the atoms' spin on one N, it has 4 N at 2.36 to 2.46 Å, where Al had 4 N at 1.89 Å. At a charge of +1, with two unpaired electrons and 63% of the atoms' spin on two N, it has 4 N at 2.34 to 2.39 Å, where Al had 4 N at 1.89 Å. At a charge of +2, with one unpaired electron and 72% of the atoms' spin on three N, it has 4 N at 2.34 to 2.40 Å, where Al had 4 N at 1.89 Å. At a charge of +3, with four unpaired electrons and 75% of the atoms' spin on four N and one Ba, it has 4 N at 2.36 to 2.40 Å, where Al had 4 N at 1.89 Å.", "The defect's own relaxation in HSE06 gained 0.01 eV at +3, 0.20 eV at +2, 0.03 eV at +1, 0.01 eV at 0 and 0.01 eV at −1. With self-interaction taken out, the study in r²SCAN traps a hole 1.86 eV from the valence-band top, at a charge of 0. Methods can differ by half an eV or more on such a carrier, even on one structure.", "At a charge of 0 the defect can capture an electron from the conduction-band bottom, which frees 4.07 eV. The atoms then move, by 2.3 amu^½ Å in mass-weighted distance, and give 0.83 eV to phonons, so the emission peaks at 3.24 eV. Of that relaxation, 0.24 eV is the correction for the cell's size, mostly for the ions' polarisation beyond it. The motion and its forces are only those within the cell. By the forces that set off that motion, the phonons' mean energy is 73 meV, and so the Huang–Rhys factor is 11. That makes the band 0.58 eV wide at half its height in the cold, and 0.61 eV at 300 K. The two states' parabolas cross 3.2 eV up, which is the classical barrier to capture without light. Any error in HSE06's gap passes into these energies. Stiff modes rule the phonons' mean energy, so the Huang–Rhys factor is a lower bound. This hybrid's light, as it's calculated here, wasn't checked against measurement.", "That near the valence-band top, and at so high a charge, (+3/+2) may not lie in the gap at all, given the error of the correction for the cell's size.", "HSE06 often makes so wide a gap too narrow, by a few tenths of an eV or, in the widest, by over 2 eV, so levels may lie further from one edge or both than is given, and one just inside the true gap may be missed.", "The search can miss holes that are trapped on separate anions, and the hybrid was given a further start for them only where its notes say so, on one choice of atoms. So a state with several holes may lie lower than any here, by some tenths of an eV or more, which would move or add levels on the valence band's side."], "on DD-RSH-CAM": ["Our DFT code then relaxed the perfect cell and seven of the defect's structures in DD-RSH-CAM, on the same lattice. The perfect cell's atoms hardly moved. The valence-band top and the gap of 6.40 eV are DD-RSH-CAM's by our DFT code for the crystal's own cell, whose atoms were relaxed likewise, but on a k-mesh and with its symmetry kept. That hardly changed the gap. DD-RSH-CAM's share of exact exchange falls from 100% at short range to 24% at long range, which is the inverse of the crystal's electronic permittivity, and is half way between at 0.3 Å.", "A charge of +3 isn't counted, since in r²SCAN the last carrier at +3 lies on the host, and is repelled by the defect.", "At each structure's end our DFT code searched for a lower electronic state, with the net spin free. The atoms were held in that search, so it can miss a state that is lower only once they have moved. For the states that count it found none more than 0.03 eV lower.", "With r²SCAN, VASP also relaxed the states that are stable or nearly so in a larger supercell, of 156 atoms whose images lie 12.3 Å apart, and corrected them likewise. That changed their energies by −0.11 eV at +3, −0.03 eV at +2, −0.07 eV at +1, −0.06 eV at 0 and −0.09 eV at −1. DD-RSH-CAM wasn't run in that cell, and its energies at those charges are given the same changes. Any other charge takes the change of the nearest one that was repeated without a trapped carrier. Where its own hole is spread and not trapped, that state takes the change of the one without it.", "As the Fermi level rises through the gap, the defect's charge seems to go from +3 to +2, then +1, then 0, then −1. (+3/+2) isn't settled, and came out 0.69 eV above the valence-band top and 5.70 eV below the conduction-band bottom. (+2/+1) lies 1.16 eV above the valence-band top and 5.24 eV below the conduction-band bottom. (+1/0) lies 1.59 eV above the valence-band top and 4.81 eV below the conduction-band bottom. (0/−1) lies 2.22 eV above the valence-band top and 4.17 eV below the conduction-band bottom.", "Counting from the valence-band top, the study from r²SCAN's energies, in HSE06's gap of 5.6 eV, has (+3/+2) at 0.27 eV; (+2/+1) at 0.60 eV; (+1/0) unsettled at 1.01 eV; (0/−1) at 1.86 eV. That puts (+3/+2) 5.32 eV, (+2/+1) 4.99 eV and (0/−1) 3.74 eV below HSE06's conduction-band bottom. That study's energy at a charge of 0 isn't plain r²SCAN's, whose self-interaction tends to spread a carrier. The trapped hole's energy is taken from its orbital, as calculated in the same structure without that carrier. Not all of that study's levels are settled.", "At a charge of −1, it has 4 N at 2.39 to 2.48 Å, where Al had 4 N at 1.89 Å, and one N atom has moved 0.7 Å away from the defect's site. At a charge of 0, with one unpaired electron and 68% of the atoms' spin on one N, it has 4 N at 2.35 to 2.47 Å, where Al had 4 N at 1.89 Å. At a charge of +1, with two unpaired electrons and 67% of the atoms' spin on two N, it has 4 N at 2.35 to 2.38 Å, where Al had 4 N at 1.89 Å. At a charge of +2, with one unpaired electron and 75% of the atoms' spin on three N, it has 4 N at 2.35 to 2.40 Å, where Al had 4 N at 1.89 Å. At a charge of +3, with four unpaired electrons and 79% of the atoms' spin on four N and one Ba, it has 4 N at 2.36 to 2.39 Å, where Al had 4 N at 1.89 Å.", "The defect's own relaxation in DD-RSH-CAM gained 0.02 eV at +3, 0.30 eV at +2, 0.06 eV at +1, 0.02 eV at 0 and 0.01 eV at −1. With self-interaction taken out, the study in r²SCAN traps a hole 1.86 eV from the valence-band top, at a charge of 0. Methods can differ by half an eV or more on such a carrier, even on one structure.", "At a charge of 0 the defect can capture an electron from the conduction-band bottom, which frees 4.17 eV. The atoms then move, by 2.4 amu^½ Å in mass-weighted distance, and give 0.86 eV to phonons, so the emission peaks at 3.32 eV. Of that relaxation, 0.24 eV is the correction for the cell's size, mostly for the ions' polarisation beyond it. The motion and its forces are only those within the cell. By the forces that set off that motion, the phonons' mean energy is 72 meV, and so the Huang–Rhys factor is 12. That makes the band 0.58 eV wide at half its height in the cold, and 0.62 eV at 300 K. The two states' parabolas cross 3.2 eV up, which is the classical barrier to capture without light. Any error in DD-RSH-CAM's gap passes into these energies. Stiff modes rule the phonons' mean energy, so the Huang–Rhys factor is a lower bound. This hybrid's light, as it's calculated here, wasn't checked against measurement.", "The search can miss holes that are trapped on separate anions, and the hybrid was given a further start for them only where its notes say so, on one choice of atoms. So a state with several holes may lie lower than any here, by some tenths of an eV or more, which would move or add levels on the valence band's side."]}, "run_times": ["HSE06 single point, with a search for lower states, in our DFT code (64 atoms): 76 s on 8 vCPUs (AMD EPYC).", "HSE06 relaxation, with a search for lower states, in our DFT code, 2 runs (64 atoms): 37 to 1,237 s each on 8 vCPUs (AMD EPYC, Intel Xeon).", "HSE06 band edges of the host in our DFT code, 2 runs (4 atoms): 5 to 7 s each on 16 vCPUs (AMD EPYC, Intel Xeon).", "HSE06 relaxation of the host's own cell in our DFT code (4 atoms): 16 s on 8 vCPUs (Intel Xeon).", "HSE06 relaxation, with a search for lower states, in our DFT code, 6 runs (64 atoms): 11 to 31 s each on one H200.", "DD-RSH-CAM single point, with a search for lower states, in our DFT code (64 atoms): 127 s on 8 vCPUs (AMD EPYC).", "DD-RSH-CAM relaxation, with a search for lower states, in our DFT code, 2 runs (64 atoms): 60 to 368 s each on 8 vCPUs (AMD EPYC).", "DD-RSH-CAM band edges of the host in our DFT code (4 atoms): 6 s on 16 vCPUs (AMD EPYC).", "DD-RSH-CAM relaxation of the host's own cell in our DFT code (4 atoms): 20 s on 8 vCPUs (Intel Xeon).", "DD-RSH-CAM relaxation, with a search for lower states, in our DFT code, 6 runs (64 atoms): 19 to 31 s each on one H200.", "HSE06 single point, with a search for lower states, in our DFT code (64 atoms): 8 s on one H200.", "DD-RSH-CAM single point, with a search for lower states, in our DFT code (64 atoms): 9 s on one H200.", "HSE06 single point of a reference in our DFT code, 2 runs (1 atoms): 12 to 30 s each on 8 vCPUs (AMD EPYC).", "r²SCAN single point, with a search for lower states, in our DFT code, 6 runs (64 atoms): 21 to 211 s each on 8 vCPUs (AMD EPYC, Intel Xeon).", "r²SCAN single point of a reference in our DFT code, 2 runs (1 atoms): 3 to 4 s each on 8 vCPUs (AMD EPYC)."]}